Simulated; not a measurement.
{"formula": "Ni3TiSn2(PO4)6", "space_group": "R3", "property": "refractive index and optical absorption", "method": {"name": "r²SCAN+U by independent particles, moved to HSE06's gap, without excitons, local fields, phonons or spin–orbit coupling", "program": "dft", "known_error": "We have no test on magnets, and in our tests on 54 other crystals with direct gaps over 1.2 eV, it missed the refractive index measured below the gap by 3% on average."}, "notes": ["In a magnet one shift for all transitions is crude, and those within an ion's own shell, which colour many such crystals, are missing.", "The onsets share the error of HSE06's gap. In our tests on 44 magnetic insulators of 3d metals, HSE06 missed the measured gap, mostly an edge of absorption, by 0.7 eV on average, and was usually too wide.", "Coordinates of k are in the reciprocal axes of the conventional cell.", "The remaining notes are on the crystal's structure and ground state.", "In our tests on oxides of divalent Mn or Ni, the gap in r²SCAN with a U was mostly too narrow, by up to 1.8 eV.", "r²SCAN+U can choose the wrong magnetic order, or give one to a crystal that really has none."], "values": {"refractive_index_at_long_wavelengths": 1.78, "electronic_permittivity": 3.17, "refractive_index_at_589_nm": 1.82, "refractive_index_at_589_nm_by_polarisation": {"across c": 1.79, "along c": 1.86}, "birefringence_at_long_wavelengths": 0.067, "birefringence_at_589_nm": 0.071, "abbe_number": 28, "onset_of_direct_absorption_at_1_per_μm_eV": 3.86, "onset_above_band_gap_eV": 0.33, "onset_of_direct_absorption_at_10_per_μm_eV": 4.35, "direct_absorption_at_589_nm_per_μm": 0, "efficiency_of_an_ideal_solar_cell_0.5_μm_thick_by_direct_absorption_percent": 0.4}, "structure": {"cell": {"a": 8.617, "c": 20.288}, "sites": [["Ni", "3a", 0, 0, 0], ["Ni", "3a", 0, 0, 0.2044], ["Ni", "3a", 0, 0, 0.4971], ["Ti", "3a", 0, 0, 0.701], ["Sn", "3a", 0, 0, 0.3533], ["Sn", "3a", 0, 0, 0.8531], ["P", "9b", 0.0356, 0.3675, 0.2653], ["P", "9b", 0.038, 0.668, 0.7682], ["O", "9b", 0.003, 0.8347, 0.7763], ["O", "9b", 0.0141, 0.1812, 0.2821], ["O", "9b", 0.0151, 0.1975, 0.6594], ["O", "9b", 0.1251, 0.6682, 0.8317], ["O", "9b", 0.1331, 0.4537, 0.204], ["O", "9b", 0.1365, 0.6834, 0.7061], ["O", "9b", 0.162, 0.4918, 0.5913], ["O", "9b", 0.1614, 0.6704, 0.0908]], "relaxed_in": "r²SCAN+U (U = 2.4 eV on Ni and 1.4 eV on Ti)", "starting_structure": "a calculated one from the Alexandria database"}, "ground_state": {"method": "r²SCAN+U", "program": "dft", "energy_above_hull_meV_per_atom": 98, "magnetic_order": "ferrimagnetic"}, "notes_on_the_results": {"notes": ["Every transition is moved up by 0.97 eV, which makes the least direct gap 3.61 eV, as in HSE06. The band gap in HSE06 is 3.54 eV, and without a phonon or the flip of a spin nothing is absorbed between the two.", "The transition across r²SCAN+U's least direct gap, at a point near k = (0, 0, 0.24), is forbidden or nearly so: its Kane energy 2|p|²/m is under 0.01 eV. The first transition at that point whose mean Kane energy is 1 eV or more lies 2.47 eV higher.", "Up to 11 eV, the mean ε₂, smoothed by 0.1 eV, has peaks of 1.4 at 4.9 eV, 1.7 at 6.4 eV, 1.5 at 7.4 eV and 1.5 at 8.6 eV."]}, "run_times": {"this_property": ["HSE06 single point with band energies (36 atoms, 16 k-points, bands at 5 k-points, spin-polarised): 2.5 min on 16 vCPUs (AMD EPYC).", "r²SCAN+U single point with independent-particle optics (36 atoms, 108 k-points, 253 bands, k·p interpolation between the k-points, spin-polarised): 2.3 min on 16 vCPUs (AMD EPYC).", "r²SCAN+U single point with independent-particle optics (36 atoms, 108 k-points, 1 k-point for the optics, 74 empty bands, spin-polarised): 2.2 min on 16 vCPUs (AMD EPYC).", "Together these used 1.9 vCPU-hours."]}}